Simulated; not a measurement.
{"material": "VIr on 6H-SiC(000-1)", "family": "contacts to silicon carbide", "design": {"semiconductor": "6H-SiC", "face": "(000-1)", "contact": "VIr"}, "name": "VIr on 6H-SiC(000-1)", "semiconductor": "6H-SiC", "semiconductor_face": "(000-1)", "contact": "VIr", "contact_structure": "relaxed from COD 2310206", "contact_space_group": "Cmmm", "spin": "none, so any magnetic order is left out", "terminating_element": null, "segregated_element": null, "method": "Periodic cells of alternating semiconductor and contact, each with two interfaces and its own orientation of the contact, which takes the strain. The learned potential PET-MAD chose each cell's endings and arrangement. Our DFT code then relaxed all but the semiconductor's middle in r²SCAN (PAW, 480 eV). A barrier joins r²SCAN's Fermi level to the bulk's HSE06 band edges through the electrostatic potential in that middle, with spin–orbit coupling in the valence edge. It is the named face's, and the interface energy is the mean of that face's and the opposite one's. The interface energy is against the bulk semiconductor and the strained contact, whose strain energy is the learned potential's, at the chemical potentials given, and against the pure element for any added atoms. A relaxation has settled once its forces are under 0.12 eV/Å and the next step promises under 0.03 eV, or once they are under 0.35 eV/Å and two steps have gained under 0.03 eV.", "check_against_measurements": {"summary": "This method failed its comparison with measurements on such contacts. Against 8 published barriers of cleanly laid or reacted contacts on bare 6H-SiC, it was 0.39 eV off (root mean square), and 0.18 eV too high on average. Seven more, on oxygen-covered 3C-SiC, were 0.71 eV too low. Over all 15, the difference between two contacts was 0.51 eV off, which is worse than the 0.41 eV of predicting none, and had the right sign in only 12 of 23 pairs that differ by 0.2 eV or more. Most compounds, and interface energies, are unchecked. The calculated gaps are 0.11 to 0.14 eV under the measured ones in Hara's thesis (Kyoto University). So these values are this method's, and aren't known to be a real contact's.", "properties": {}}, "notes": ["on this polar face the barrier is rough, as the potential's slope in the semiconductor's middle is followed in a straight line to the face", "every interface is clean and at 0 K; the search lets the outer 3 to 4 Å of each crystal mix, which for a reactive metal can take up most or all of the contact, as that may be only 11 Å thick", "the search is short and can miss the lowest arrangement, and the barriers have no image lowering or band bending", "the k-mesh is shifted to leave out the zone's centre, so states at a band's very edge aren't sampled; a negative barrier means that the Fermi level lies in the band, and its size is rough", "VASP supplied the band edges' small steps from the k-mesh to the true extrema, and the spin–orbit shift", "the search could add or remove outer atoms, so the element that meets the contact needn't be the one that usually ends this face"], "caution": "Some of these results are doubtful; see the notes after them.", "electron_barrier_eV": 0.79, "hole_barrier_eV": 2.11, "hse06_band_gap_eV": 2.91, "interface_energy_J_per_m2": 1.39, "values_are": "means over the cells", "cells_without_a_result": 0, "barrier_standard_error_eV": 0.27, "barrier_standard_error_is": "from these cells' scatter", "chemical_potentials_against_the_elements_eV": {"Si": -0.36, "C": -0.36, "V": -0.61, "Ir": -0.61}, "cells": [{"contact_face": "(110)", "contact_strains_percent": [4.4, -5.2], "area_angstrom2": 24.6, "formula": "C24Ir14Si27V13", "electron_barrier_eV": 1.06, "hole_barrier_eV": 1.85, "interface_energy_J_per_m2": 1.5, "rough_electron_barrier_at_the_opposite_face_eV": 0.97, "k_mesh": [6, 6, 1], "largest_force_eV_per_angstrom": 0.083, "relaxation_settled": true, "thickest_mixed_layer_angstrom": 0.0, "contact_atoms": 27, "contact_atoms_over_3.6_angstrom_from_the_semiconductors": 19, "structure_from_the_learned_potential": {"lattice_angstrom": [[4.615, 2.664, 0.0], [-4.615, 2.664, 0.0], [-1.677, -1.638, 37.091]], "species": ["V", "V", "Ir", "Ir", "Ir", "Ir", "V", "V", "Si", "Si", "Si", "C", "C", "C", "Si", "Si", "Si", "C", "C", "C", "Si", "Si", "Si", "C", "C", "C", "Si", "Si", "Si", "C", "C", "C", "Si", "Si", "Si", "C", "C", "C", "Si", "Si", "Si", "C", "C", "C", "Si", "Si", "Si", "C", "C", "C", "Si", "Si", "Si", "C", "C", "C", "Si", "Si", "Si", "Ir", "Ir", "V", "V", "V", "Ir", "Ir", "Ir", "Ir", "V", "V", "V", "V", "Ir", "Ir", "Ir", "Ir", "V", "V"], "cartesian_positions_angstrom": [[1.421, 1.007, -14.978], [-0.907, 2.354, -14.934], [1.411, 3.66, -14.608], [3.715, 2.329, -14.605], [0.272, 1.672, -12.778], [-2.079, 3.029, -12.761], [2.678, 3.151, -12.358], [0.196, 4.177, -12.387], [0.047, 1.755, -10.434], [-3.039, 1.839, -10.358], [-1.571, 4.374, -10.368], [0.013, 3.553, -9.81], [3.085, 3.543, -9.819], [1.532, 0.894, -9.67], [0.004, 3.558, -7.888], [3.076, 3.548, -7.893], [1.534, 0.893, -7.823], [-1.528, 2.659, -7.261], [1.538, 2.678, -7.249], [-0.011, 5.326, -7.249], [-1.532, 2.662, -5.354], [-0.006, -0.002, -5.349], [1.539, 2.672, -5.349], [1.539, 0.889, -4.73], [-1.538, 0.889, -4.719], [-0.0, 3.553, -4.72], [1.538, 0.888, -2.831], [-1.538, 0.888, -2.831], [0.0, 3.553, -2.831], [0.0, 1.776, -2.204], [1.538, 4.441, -2.204], [-1.538, 4.441, -2.204], [0.0, 1.776, -0.317], [1.538, 4.441, -0.317], [-1.538, 4.441, -0.317], [-1.538, 2.664, 0.307], [0.0, 0.0, 0.307], [1.538, 2.664, 0.307], [-1.538, 2.664, 2.2], [0.0, 0.0, 2.2], [1.538, 2.664, 2.2], [0.0, 1.776, 2.831], [1.538, 4.441, 2.831], [-1.538, 4.441, 2.831], [0.004, 1.778, 4.715], [1.532, 4.44, 4.715], [-1.537, 4.433, 4.716], [1.539, 0.884, 5.358], [-1.539, 0.888, 5.319], [-0.001, 3.549, 5.371], [-1.541, 0.891, 7.182], [-3.076, 3.549, 7.25], [0.0, 3.548, 7.274], [-0.017, 0.014, 7.846], [1.562, 2.664, 7.852], [-1.545, 2.646, 7.874], [4.32, 2.829, 9.699], [1.885, 2.744, 9.71], [-1.596, 2.382, 9.762], [0.289, 1.989, 11.212], [1.163, 4.572, 11.221], [-1.453, 4.022, 11.551], [-1.743, 1.978, 13.243], [0.541, 0.667, 13.345], [0.512, 3.363, 13.634], [2.809, 2.076, 13.802], [-0.625, 1.396, 15.584], [-2.935, 2.7, 15.572], [-0.629, 4.032, 15.897], [1.635, 2.718, 15.934], [-2.148, 1.419, 17.757], [0.163, 0.093, 17.749], [0.145, 2.73, 18.064], [2.458, 1.401, 18.048], [-1.032, 0.693, 19.996], [-3.336, 2.025, 19.99], [-1.049, 3.332, 20.29], [1.266, 2.002, 20.285]]}, "structure_relaxed_in_r2scan": {"lattice_angstrom": [[4.615, 2.664, 0.0], [-4.615, 2.664, 0.0], [-1.669, -1.668, 37.083]], "species": ["V", "V", "Ir", "Ir", "Ir", "Ir", "V", "V", "Si", "Si", "Si", "C", "C", "C", "Si", "Si", "Si", "C", "C", "C", "Si", "Si", "Si", "C", "C", "C", "Si", "Si", "Si", "C", "C", "C", "Si", "Si", "Si", "C", "C", "C", "Si", "Si", "Si", "C", "C", "C", "Si", "Si", "Si", "C", "C", "C", "Si", "Si", "Si", "C", "C", "C", "Si", "Si", "Si", "Ir", "Ir", "V", "V", "V", "Ir", "Ir", "Ir", "Ir", "V", "V", "V", "V", "Ir", "Ir", "Ir", "Ir", "V", "V"], "cartesian_positions_angstrom": [[1.478, 1.075, -15.038], [-0.848, 2.408, -14.996], [1.449, 3.714, -14.617], [3.762, 2.407, -14.62], [0.332, 1.755, -12.797], [-2.023, 3.126, -12.833], [2.732, 3.242, -12.352], [0.255, 4.253, -12.468], [0.042, 1.736, -10.451], [-3.08, 1.793, -10.352], [-1.568, 4.343, -10.391], [-0.009, 3.512, -9.756], [3.076, 3.516, -9.821], [1.527, 0.863, -9.683], [-0.013, 3.535, -7.869], [3.065, 3.531, -7.895], [1.526, 0.874, -7.833], [-1.546, 2.639, -7.246], [1.531, 2.658, -7.243], [-0.02, 5.312, -7.244], [-1.54, 2.652, -5.35], [-0.011, -0.008, -5.35], [1.535, 2.663, -5.349], [1.534, 0.882, -4.725], [-1.543, 0.882, -4.714], [-0.005, 3.546, -4.718], [1.538, 0.888, -2.831], [-1.538, 0.888, -2.831], [0.0, 3.553, -2.831], [0.0, 1.776, -2.204], [1.538, 4.441, -2.204], [-1.538, 4.441, -2.204], [0.0, 1.776, -0.317], [1.538, 4.441, -0.317], [-1.538, 4.441, -0.317], [-1.538, 2.664, 0.307], [0.0, 0.0, 0.307], [1.538, 2.664, 0.307], [-1.538, 2.664, 2.2], [0.0, 0.0, 2.2], [1.538, 2.664, 2.2], [0.0, 1.776, 2.831], [1.538, 4.441, 2.831], [-1.538, 4.441, 2.831], [0.002, 1.781, 4.719], [1.53, 4.444, 4.719], [-1.54, 4.436, 4.72], [1.536, 0.888, 5.358], [-1.542, 0.892, 5.315], [-0.004, 3.552, 5.367], [-1.545, 0.898, 7.179], [-3.079, 3.556, 7.258], [-0.006, 3.555, 7.274], [-0.025, 0.022, 7.847], [1.557, 2.676, 7.851], [-1.549, 2.649, 7.877], [4.31, 2.833, 9.706], [1.866, 2.763, 9.712], [-1.593, 2.344, 9.766], [0.308, 1.993, 11.235], [1.139, 4.584, 11.227], [-1.477, 3.984, 11.545], [-1.756, 1.919, 13.265], [0.525, 0.666, 13.343], [0.535, 3.359, 13.64], [2.819, 2.018, 13.789], [-0.595, 1.401, 15.561], [-2.926, 2.67, 15.548], [-0.608, 4.015, 15.901], [1.668, 2.687, 15.935], [-2.14, 1.389, 17.715], [0.164, 0.058, 17.7], [0.156, 2.708, 18.05], [2.465, 1.374, 18.037], [-0.984, 0.729, 19.961], [-3.295, 2.06, 19.957], [-1.004, 3.37, 20.281], [1.318, 2.056, 20.28]]}}, {"contact_face": "(010)", "contact_strains_percent": [-5.2, -6.3], "area_angstrom2": 57.4, "formula": "C55Ir40Si63V32", "electron_barrier_eV": 0.53, "hole_barrier_eV": 2.38, "interface_energy_J_per_m2": 1.28, "rough_electron_barrier_at_the_opposite_face_eV": 1.42, "k_mesh": [6, 4, 1], "largest_force_eV_per_angstrom": 0.201, "relaxation_settled": false, "thickest_mixed_layer_angstrom": 0.0, "contact_atoms": 72, "contact_atoms_over_3.6_angstrom_from_the_semiconductors": 49, "structure_from_the_learned_potential": {"lattice_angstrom": [[4.615, 2.664, 0.0], [-7.692, 7.993, 0.0], [-2.151, 2.527, 38.65]], "species": ["V", "V", "V", "V", "V", "V", "V", "V", "Ir", "Ir", "Ir", "Ir", "Ir", "Ir", "Ir", "Ir", "Si", "Si", "Si", "Si", "Si", "Si", "Si", "C", "C", "C", "C", "C", "C", "Si", "Si", "Si", "Si", "Si", "Si", "C", "C", "C", "C", "C", "C", "C", "Si", "Si", "Si", "Si", "Si", "Si", "Si", "Si", "C", "C", "C", "C", "C", "C", "C", "Si", "Si", "Si", "Si", "Si", "Si", "Si", "C", "C", "C", "C", "C", "C", "C", "Si", "Si", "Si", "Si", "Si", "Si", "Si", "C", "C", "C", "C", "C", "C", "C", "Si", "Si", "Si", "Si", "Si", "Si", "Si", "C", "C", "C", "C", "C", "C", "C", "Si", "Si", "Si", "Si", "Si", "Si", "Si", "C", "C", "C", "C", "C", "C", "C", "Si", "Si", "Si", "Si", "Si", "Si", "Si", "C", "C", "C", "C", "C", "C", "C", "Si", "Si", "Si", "Si", "Si", "Si", "Si", "Ir", "Ir", "Ir", "Ir", "Ir", "Ir", "Ir", "Ir", "V", "V", "V", "V", "V", "V", "V", "V", "Ir", "Ir", "Ir", "Ir", "Ir", "Ir", "Ir", "Ir", "V", "V", "V", "V", "V", "V", "V", "V", "Ir", "Ir", "Ir", "Ir", "Ir", "Ir", "Ir", "Ir", "V", "V", "V", "V", "V", "V", "V", "V", "Ir", "Ir", "Ir", "Ir", "Ir", "Ir", "Ir", "Ir"], "cartesian_positions_angstrom": [[-2.985, 6.46, -14.394], [-6.67, 7.514, -14.385], [-4.333, 8.707, -14.379], [-0.781, 7.886, -14.388], [-1.637, 4.083, -14.282], [-0.347, 1.858, -14.274], [1.949, 3.081, -14.263], [0.576, 5.452, -14.269], [-2.288, 2.226, -12.574], [-3.507, 4.669, -12.59], [3.836, 2.616, -12.578], [-1.171, 5.988, -12.565], [1.532, 1.312, -12.54], [-4.87, 6.973, -12.55], [-2.543, 8.273, -12.556], [0.014, 3.56, -11.96], [-1.828, 4.411, -10.696], [-0.176, 1.544, -10.691], [1.272, 4.29, -10.104], [-3.149, 7.083, -10.441], [-6.213, 7.055, -10.44], [-0.034, 7.041, -10.418], [3.003, 1.781, -10.41], [1.434, 0.865, -9.811], [-1.61, 6.143, -9.811], [-4.675, 6.167, -9.768], [-3.152, 8.858, -9.763], [-3.153, 3.474, -9.707], [2.966, 3.528, -9.703], [-1.553, 6.194, -7.898], [1.509, 0.889, -7.897], [-4.638, 6.206, -7.876], [-3.099, 8.869, -7.873], [-3.07, 3.564, -7.85], [3.088, 3.556, -7.847], [-4.642, 7.988, -7.266], [-1.556, 7.975, -7.266], [0.0, -0.009, -7.246], [-3.086, 5.336, -7.247], [-0.001, 5.355, -7.225], [1.558, 2.653, -7.225], [-1.501, 2.688, -7.276], [0.084, 3.603, -7.897], [-4.625, 7.992, -5.36], [-3.079, 5.334, -5.351], [-1.545, 7.986, -5.36], [-1.521, 2.675, -5.361], [-0.001, 5.334, -5.343], [0.002, -0.002, -5.351], [1.54, 2.662, -5.343], [1.537, 0.885, -4.714], [-4.622, 6.216, -4.725], [-3.082, 8.878, -4.725], [-3.07, 3.555, -4.724], [-1.542, 6.218, -4.715], [3.08, 3.558, -4.724], [0.007, 3.558, -4.714], [1.538, 0.888, -2.831], [-4.615, 6.217, -2.831], [-3.077, 8.882, -2.831], [-3.077, 3.553, -2.831], [-1.538, 6.217, -2.831], [3.077, 3.553, -2.831], [0.0, 3.553, -2.831], [0.0, 1.776, -2.204], [-6.153, 7.105, -2.204], [-4.615, 9.77, -2.204], [0.0, 7.105, -2.204], [-3.077, 7.105, -2.204], [1.538, 4.441, -2.204], [-1.538, 4.441, -2.204], [0.0, 1.776, -0.317], [-6.153, 7.105, -0.317], [-4.615, 9.77, -0.317], [0.0, 7.105, -0.317], [-3.077, 7.105, -0.317], [1.538, 4.441, -0.317], [-1.538, 4.441, -0.317], [-4.615, 7.993, 0.307], [-3.077, 5.329, 0.307], [-1.538, 7.993, 0.307], [-1.538, 2.664, 0.307], [0.0, 5.329, 0.307], [0.0, 0.0, 0.307], [1.538, 2.664, 0.307], [-4.615, 7.993, 2.2], [-3.077, 5.329, 2.2], [-1.538, 7.993, 2.2], [-1.538, 2.664, 2.2], [0.0, 5.329, 2.2], [0.0, 0.0, 2.2], [1.538, 2.664, 2.2], [0.0, 1.776, 2.831], [-6.153, 7.105, 2.831], [-4.615, 9.77, 2.831], [0.0, 7.105, 2.831], [-3.077, 7.105, 2.831], [1.538, 4.441, 2.831], [-1.538, 4.441, 2.831], [-0.002, 1.778, 4.7], [-6.148, 7.1, 4.731], [-4.611, 9.757, 4.701], [0.0, 7.111, 4.73], [-3.085, 7.099, 4.718], [1.542, 4.434, 4.698], [-1.546, 4.448, 4.699], [1.534, 0.898, 5.347], [-4.609, 6.22, 5.424], [-3.076, 8.867, 5.349], [-3.069, 3.539, 5.339], [-1.547, 6.223, 5.345], [3.086, 3.533, 5.319], [-0.011, 3.566, 5.316], [3.096, 3.508, 7.182], [-0.028, 3.585, 7.177], [-3.076, 8.863, 7.225], [-3.055, 3.508, 7.212], [-1.552, 6.225, 7.219], [1.515, 0.924, 7.223], [-4.604, 6.22, 7.36], [-1.484, 2.587, 7.815], [1.499, 2.749, 7.817], [-0.022, 5.376, 7.84], [-3.043, 10.611, 7.848], [-3.02, 5.254, 7.899], [-4.647, 8.074, 7.921], [-1.553, 7.984, 7.922], [1.261, 3.196, 9.64], [-1.221, 2.164, 9.64], [-0.168, 5.674, 9.706], [-2.852, 10.328, 9.722], [-2.702, 4.752, 9.72], [-4.911, 8.6, 9.753], [-1.561, 7.983, 9.835], [-0.675, 3.865, 11.11], [0.695, 1.493, 11.114], [3.011, 2.809, 11.103], [1.639, 5.183, 11.122], [-4.342, 4.837, 11.348], [-5.665, 7.134, 11.38], [-2.014, 6.187, 11.395], [-3.336, 8.473, 11.453], [1.128, 3.404, 13.081], [-1.139, 2.002, 13.08], [-2.429, 4.216, 13.162], [-5.264, 9.13, 13.121], [-0.138, 5.596, 13.186], [-2.925, 10.437, 13.147], [-3.814, 6.603, 13.195], [-1.486, 7.942, 13.297], [0.681, 1.518, 15.004], [-2.009, 6.157, 15.095], [2.985, 2.848, 14.999], [-4.307, 4.831, 15.104], [-0.649, 3.813, 15.056], [-3.373, 8.521, 14.961], [1.66, 5.146, 15.059], [-5.672, 7.195, 14.97], [-0.152, 5.609, 16.865], [-2.9, 10.37, 16.901], [-2.454, 4.275, 16.869], [-5.206, 9.042, 16.906], [1.228, 3.223, 16.93], [-1.6, 8.115, 16.84], [-1.077, 1.887, 16.929], [-3.904, 6.785, 16.846], [-0.659, 3.832, 18.716], [-3.348, 8.488, 18.767], [1.65, 5.163, 18.712], [-5.656, 7.157, 18.76], [-2.008, 6.165, 18.624], [3.0, 2.828, 18.884], [-4.316, 4.833, 18.624], [0.691, 1.498, 18.882], [-1.472, 7.897, 20.589], [-1.212, 2.118, 20.618], [-3.784, 6.56, 20.598], [1.104, 3.451, 20.614], [-0.22, 5.728, 20.573], [-2.808, 10.228, 20.631], [-2.534, 4.396, 20.583], [-5.123, 8.887, 20.635], [-1.998, 6.157, 22.51], [2.999, 2.838, 22.353], [-4.316, 4.819, 22.505], [0.694, 1.5, 22.354], [-3.341, 8.472, 22.45], [1.633, 5.176, 22.512], [-5.653, 7.132, 22.513], [-0.667, 3.845, 22.456]]}, "structure_relaxed_in_r2scan": {"lattice_angstrom": [[4.615, 2.664, 0.0], [-7.692, 7.993, 0.0], [-2.052, 2.602, 38.763]], "species": ["V", "V", "V", "V", "V", "V", "V", "V", "Ir", "Ir", "Ir", "Ir", "Ir", "Ir", "Ir", "Ir", "Si", "Si", "Si", "Si", "Si", "Si", "Si", "C", "C", "C", "C", "C", "C", "Si", "Si", "Si", "Si", "Si", "Si", "C", "C", "C", "C", "C", "C", "C", "Si", "Si", "Si", "Si", "Si", "Si", "Si", "Si", "C", "C", "C", "C", "C", "C", "C", "Si", "Si", "Si", "Si", "Si", "Si", "Si", "C", "C", "C", "C", "C", "C", "C", "Si", "Si", "Si", "Si", "Si", "Si", "Si", "C", "C", "C", "C", "C", "C", "C", "Si", "Si", "Si", "Si", "Si", "Si", "Si", "C", "C", "C", "C", "C", "C", "C", "Si", "Si", "Si", "Si", "Si", "Si", "Si", "C", "C", "C", "C", "C", "C", "C", "Si", "Si", "Si", "Si", "Si", "Si", "Si", "C", "C", "C", "C", "C", "C", "C", "Si", "Si", "Si", "Si", "Si", "Si", "Si", "Ir", "Ir", "Ir", "Ir", "Ir", "Ir", "Ir", "Ir", "V", "V", "V", "V", "V", "V", "V", "V", "Ir", "Ir", "Ir", "Ir", "Ir", "Ir", "Ir", "Ir", "V", "V", "V", "V", "V", "V", "V", "V", "Ir", "Ir", "Ir", "Ir", "Ir", "Ir", "Ir", "Ir", "V", "V", "V", "V", "V", "V", "V", "V", "Ir", "Ir", "Ir", "Ir", "Ir", "Ir", "Ir", "Ir"], "cartesian_positions_angstrom": [[-3.124, 6.388, -14.371], [-6.801, 7.44, -14.387], [-4.502, 8.661, -14.4], [-0.921, 7.779, -14.39], [-1.753, 4.003, -14.234], [-0.453, 1.752, -14.276], [1.839, 3.014, -14.267], [0.478, 5.37, -14.234], [-2.36, 2.171, -12.567], [-3.653, 4.593, -12.598], [3.706, 2.525, -12.584], [-1.31, 5.912, -12.541], [1.401, 1.229, -12.535], [-5.071, 6.872, -12.572], [-2.736, 8.155, -12.572], [-0.052, 3.518, -11.999], [-1.915, 4.343, -10.744], [-0.267, 1.501, -10.735], [1.187, 4.24, -10.079], [-3.151, 7.08, -10.422], [-6.216, 7.052, -10.422], [-0.021, 7.03, -10.403], [2.998, 1.792, -10.394], [1.411, 0.864, -9.835], [-1.619, 6.121, -9.841], [-4.676, 6.158, -9.766], [-3.161, 8.857, -9.762], [-3.179, 3.427, -9.676], [2.915, 3.525, -9.676], [-1.54, 6.183, -7.91], [1.507, 0.903, -7.907], [-4.632, 6.202, -7.881], [-3.099, 8.875, -7.879], [-3.069, 3.555, -7.838], [3.082, 3.558, -7.837], [-4.644, 7.988, -7.272], [-1.558, 7.972, -7.273], [0.004, -0.005, -7.244], [-3.078, 5.336, -7.246], [0.001, 5.352, -7.2], [1.558, 2.654, -7.2], [-1.499, 2.687, -7.261], [0.086, 3.603, -7.882], [-4.625, 7.993, -5.366], [-3.076, 5.334, -5.353], [-1.547, 7.98, -5.367], [-1.524, 2.67, -5.359], [0.001, 5.331, -5.332], [0.003, 0.003, -5.353], [1.535, 2.662, -5.332], [1.539, 0.884, -4.709], [-4.625, 6.214, -4.727], [-3.082, 8.881, -4.726], [-3.069, 3.557, -4.717], [-1.541, 6.215, -4.709], [3.079, 3.553, -4.716], [-0.004, 3.553, -4.705], [1.538, 0.888, -2.831], [-4.615, 6.217, -2.831], [-3.077, 8.882, -2.831], [-3.077, 3.553, -2.831], [-1.538, 6.217, -2.831], [3.077, 3.553, -2.831], [0.0, 3.553, -2.831], [0.0, 1.776, -2.204], [-6.153, 7.105, -2.204], [-4.615, 9.77, -2.204], [0.0, 7.105, -2.204], [-3.077, 7.105, -2.204], [1.538, 4.441, -2.204], [-1.538, 4.441, -2.204], [0.0, 1.776, -0.317], [-6.153, 7.105, -0.317], [-4.615, 9.77, -0.317], [0.0, 7.105, -0.317], [-3.077, 7.105, -0.317], [1.538, 4.441, -0.317], [-1.538, 4.441, -0.317], [-4.615, 7.993, 0.307], [-3.077, 5.329, 0.307], [-1.538, 7.993, 0.307], [-1.538, 2.664, 0.307], [0.0, 5.329, 0.307], [0.0, 0.0, 0.307], [1.538, 2.664, 0.307], [-4.615, 7.993, 2.2], [-3.077, 5.329, 2.2], [-1.538, 7.993, 2.2], [-1.538, 2.664, 2.2], [0.0, 5.329, 2.2], [0.0, 0.0, 2.2], [1.538, 2.664, 2.2], [0.0, 1.776, 2.831], [-6.153, 7.105, 2.831], [-4.615, 9.77, 2.831], [0.0, 7.105, 2.831], [-3.077, 7.105, 2.831], [1.538, 4.441, 2.831], [-1.538, 4.441, 2.831], [-0.008, 1.779, 4.708], [-6.147, 7.104, 4.727], [-4.609, 9.759, 4.704], [0.001, 7.114, 4.726], [-3.075, 7.105, 4.722], [1.538, 4.433, 4.708], [-1.543, 4.454, 4.703], [1.534, 0.898, 5.333], [-4.606, 6.224, 5.411], [-3.068, 8.874, 5.343], [-3.068, 3.548, 5.332], [-1.538, 6.229, 5.342], [3.079, 3.529, 5.33], [-0.02, 3.567, 5.327], [3.067, 3.498, 7.203], [-0.052, 3.572, 7.201], [-3.059, 8.875, 7.224], [-3.065, 3.521, 7.208], [-1.53, 6.236, 7.221], [1.511, 0.913, 7.207], [-4.606, 6.223, 7.355], [-1.543, 2.574, 7.82], [1.457, 2.706, 7.818], [-0.005, 5.375, 7.846], [-3.042, 10.626, 7.851], [-3.007, 5.286, 7.883], [-4.627, 8.075, 7.884], [-1.554, 7.982, 7.936], [1.141, 2.953, 9.671], [-1.496, 2.176, 9.674], [0.01, 5.618, 9.732], [-2.817, 10.495, 9.735], [-2.671, 4.969, 9.716], [-4.763, 8.527, 9.714], [-1.604, 7.948, 9.869], [-0.725, 3.845, 11.005], [0.627, 1.495, 11.475], [2.972, 2.776, 11.003], [1.612, 5.111, 11.498], [-4.354, 4.783, 11.267], [-5.712, 7.156, 11.305], [-2.042, 6.169, 11.573], [-3.357, 8.474, 11.526], [1.128, 3.33, 13.221], [-1.146, 1.94, 13.216], [-2.481, 4.23, 13.244], [-5.26, 9.047, 13.243], [-0.197, 5.623, 13.256], [-2.915, 10.329, 13.259], [-3.874, 6.671, 13.234], [-1.531, 8.018, 13.349], [0.649, 1.488, 15.138], [-2.029, 6.146, 15.128], [2.956, 2.816, 15.104], [-4.327, 4.809, 15.109], [-0.69, 3.806, 15.08], [-3.383, 8.485, 15.149], [1.623, 5.134, 15.12], [-5.691, 7.167, 15.145], [-0.16, 5.574, 16.97], [-2.947, 10.393, 17.005], [-2.468, 4.256, 16.982], [-5.243, 9.062, 17.02], [1.128, 3.315, 17.029], [-1.542, 7.969, 16.954], [-1.18, 2.001, 17.029], [-3.857, 6.634, 16.975], [-0.695, 3.829, 18.919], [-3.38, 8.478, 18.82], [1.615, 5.159, 18.887], [-5.688, 7.148, 18.809], [-2.029, 6.151, 18.793], [2.963, 2.815, 18.939], [-4.338, 4.823, 18.827], [0.653, 1.486, 18.934], [-1.534, 7.958, 20.712], [-1.209, 2.029, 20.739], [-3.846, 6.625, 20.708], [1.121, 3.378, 20.73], [-0.258, 5.752, 20.73], [-2.83, 10.207, 20.723], [-2.574, 4.417, 20.734], [-5.159, 8.866, 20.728], [-2.029, 6.163, 22.658], [2.969, 2.818, 22.505], [-4.34, 4.83, 22.601], [0.66, 1.487, 22.505], [-3.372, 8.464, 22.584], [1.606, 5.172, 22.592], [-5.681, 7.133, 22.651], [-0.701, 3.841, 22.536]]}}], "notes_on_the_results": {"notes": ["the relaxation of cell 2 stopped before it had settled, so those values aren't a fully relaxed interface's", "the chemical potentials given are in the middle of the range that the two crystals allow; the search could add or remove atoms at those, as if from a reservoir, and the interface energy includes what that gained; had the two crystals been their only source, with pure elements left over, the same cells would give about 2.2 J/m², or less if those elements reacted in turn"]}, "run_times": ["structure search with the learned potential PET-MAD, 3 runs (78 to 190 atoms): 372 to 788 s each on 16 vCPUs (AMD EPYC, Intel Xeon).", "r²SCAN relaxation in our DFT code, 2 runs (78 to 190 atoms): 147 to 1,242 s each on 16 vCPUs (AMD EPYC, Intel Xeon).", "r²SCAN single point in our DFT code (78 atoms): 293 s on 16 vCPUs (AMD EPYC).", "r²SCAN single point in our DFT code (190 atoms): 299 s on 16 vCPUs (AMD EPYC)."]}